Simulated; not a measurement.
{"formula": "TbRh3B2", "space_group": "P6/mmm", "property": "relaxed structure and formation energy", "method": {"name": "r²SCAN", "program": "our DFT code", "known_error": "On compounds of trivalent lanthanides with 4f in the core in our tests, it missed measured volumes by 1.5% and five formation enthalpies by 0.1 eV per atom on average. Its competing phases and elements may have used one too. Put on one zero, their energies agreed within 0.13 meV per atom in nine of ten, but about one magnetic run in fifty ended in another state."}, "notes": ["A learned potential took the relaxation's first steps, and DFT finished it. No distortion of lower symmetry was looked for, except any that an order of spins or orbitals brings, so the crystal may be unstable against one.", "The hull is built from a list of measured and predicted phases of these elements, in the same method. Most of those were relaxed by a learned potential and then loosely by DFT, which in a few left the potential's cell as it was.", "The states at the Fermi level are averaged over about 0.1 eV.", "The formation energy is relative to hcp Tb (taken without spin, though weak 5d moments would lower it by about 20 meV per atom), fcc Rh and α-rhombohedral B.", "Our list of phases has no other structure of this formula, so none was compared.", "Tb is calculated as trivalent, with its 4f electrons held in the core, so their moment and levels are left out. Its PAW file is pslibrary's, regenerated with an added f projector that was set by agreement with VASP.", "Holding 4f in the core leaves false steps in formation energy from one lanthanide to the next. The energy above the hull mostly cancels these steps. A frozen 4f shell overstates the lanthanides' contraction. In our r²SCAN tests against measured cells, insulators' volumes were typically 2% too large with Pr or Nd and 1 to 2% too small with Dy to Tm, against 0.5% too large with Y, La or Lu."], "values": {"formation_energy_eV_per_atom": -0.785, "energy_above_hull_meV_per_atom": 0, "band_gap_eV": 0.0, "states_at_fermi_level_per_eV_per_atom": 0.36, "unenhanced_sommerfeld_coefficient_mJ_per_K2_per_mol_of_atoms": 0.84, "density_g_per_cm3": 10.35, "volume_Å3_per_atom": 13.08, "magnetic_order_without_4f_moments": "none", "dimensions_of_bonding": 3, "is_polar": false, "nearest_neighbours_Å": {"Rh–B": 2.2, "Tb–B": 3.11}, "neighbours": {"Tb": "6 B at 3.11 Å, 12 Rh at 3.11 Å and 2 Tb at 3.11 Å", "Rh": "4 B at 2.20 Å, 6 Rh (4 at 2.70 and 2 at 3.11 Å) and 4 Tb at 3.11 Å", "B": "6 Rh at 2.20 Å and 3 Tb at 3.11 Å"}, "lowest_mixture_of_other_formulas": [{"formula": "Tb2Rh5B4", "space_group": "Fmmm", "share_of_atoms": 0.55, "formation_energy_eV_per_atom": -0.801, "structure_is_by_analogy": true}, {"formula": "Tb2Rh9B6", "space_group": "P6/mmm", "share_of_atoms": 0.283, "formation_energy_eV_per_atom": -0.711, "structure_is_from": "the Materials Project"}, {"formula": "TbRh3B", "space_group": "Pm-3m", "share_of_atoms": 0.167, "formation_energy_eV_per_atom": -0.853, "structure_is_from": "the Materials Project"}], "energy_above_that_mixture_meV_per_atom": -1}, "structure": {"cell": {"a": 5.394, "c": 3.114}, "sites": [["Tb", "1a", 0, 0, 0], ["Rh", "3g", 0.5, 0, 0.5], ["B", "2c", "1/3", "2/3", 0]], "relaxed_in": "r²SCAN", "before_relaxation": {"source": "a calculated one from the Materials Project", "space_group": "P6/mmm", "cell": {"a": 5.38, "c": 3.142}, "sites": [["Tb", "1a", 0, 0, 0], ["Rh", "3g", 0.5, 0, 0.5], ["B", "2c", "1/3", "2/3", 0]]}}, "notes_on_the_results": {"notes": ["The relaxed crystal is itself among the listed phases, one from the Materials Project, and the Materials Project or the COD lists a sample in its space group.", "No lower state came from starting with parallel spins."]}, "run_times": {"relaxation_and_ground_state": ["The learned potential PET-OMat, first guess at the structure, which DFT may not use (6 atoms): 12 s on 4 vCPUs (Intel Xeon).", "Our DFT code, r²SCAN single point, 5 runs (6 atoms): from 7 s (539 k-points, light settings) to 13 s (1,296 k-points) on 4 vCPUs (AMD EPYC), summing to 45 s.", "Our DFT code, r²SCAN relaxation, 2 runs (6 atoms, 5 steps): 9 s (588 k-points) and 14 s (1,296 k-points) on 4 vCPUs (AMD EPYC).", "Our DFT code, r²SCAN single point with band energies (6 atoms, 832 k-points, bands at 223 k-points): 12 s on 4 vCPUs (AMD EPYC).", "Together these used 6.1 vCPU-minutes."]}}